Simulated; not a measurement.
{"formula": "MoCo2", "space_group": "Cmcm", "property": "plasma frequency and Fermi velocity", "method": {"name": "r²SCAN", "program": "The DFT code and BoltzTraP2 26.3.1", "known_error": "In our tests on 28 metals, its plasma frequencies missed the measured ones by 13% in the median and were mostly too high, most of all in the magnets Fe and FeSn, at 1.7 and 2.6 times the measured."}, "notes": ["BoltzTraP2 interpolated the bands from 1020 irreducible k-points. The sums over the Fermi surface are at 300 K, without spin–orbit coupling. The plasma frequency is Drude's, unscreened. All electrons are taken to have one mean free path λ, which isn't calculated. Correlations that make electrons heavier are left out.", "These are the figures of the magnetic order that is given, and can change much with that order.", "The remaining notes are on the crystal's structure and ground state.", "r²SCAN puts the magnetic metals Cr, Fe and Co too low in energy beside many of their compounds, so one that has been made can seem unstable, most of all where that element is among its competing phases.", "r²SCAN can give a metal moments that are too large, or that the real one lacks, and can choose the wrong order."], "caution": "The crystal's structure or ground state is in some doubt; see the notes after the results.", "values": {"plasma_frequency_eV": 2.81, "rms_fermi_velocity_1e5_m_per_s": 2.62, "resistivity_times_mean_free_path_1e-16_ohm_m2": 18.3, "lowest_plasma_frequency_eV": 2.0, "highest_plasma_frequency_eV": 3.53, "resistivity_times_mean_free_path_along_best_axis_1e-16_ohm_m2": 12.5, "resistivity_times_mean_free_path_along_worst_axis_1e-16_ohm_m2": 30.7}, "structure": {"cell": {"a": 2.675, "b": 13.097, "c": 4.199}, "sites": [["Mo", "4c", 0, 0.1089, 0.25], ["Co", "4c", 0, 0.4414, 0.25], ["Co", "4c", 0, 0.7784, 0.25]], "relaxed_in": "r²SCAN", "starting_structure": "a calculated one from the Alexandria database"}, "ground_state": {"method": "r²SCAN", "program": "dft", "energy_above_hull_meV_per_atom": 177, "magnetic_order": "antiferromagnetic"}, "notes_on_the_results": {"notes": ["The plasma frequency is 3.53 eV along c, 2.68 along a and 2.00 along b, with a root mean square of 2.81. On their own k-mesh, these sums have 0.54 states per eV and atom at the Fermi level.", "The resistivity times λ is 12.5 × 10⁻¹⁶ Ω m² along c, 19.3 along a and 30.7 along b, with a harmonic mean of 18.3.", "The remaining notes are on the crystal's structure and ground state.", "Another structure of this formula, one built by analogy with a form of MoFe₂, in space group P6_3/mmc, lies 111 meV per atom below the crystal.", "In its magnetic order, a distortion strains the crystal by up to 0.8% and shifts atoms by up to 0.02 Å, which is averaged out in the structure that is given."]}, "run_times": {"this_property": ["r²SCAN single point with band energies, 7 runs (12 atoms, 640 k-points, spin-polarised): from 22 s (bands at 340 k-points) to 51 s (bands at 140 k-points) on 16 vCPUs, summing to 3.8 min.", "BoltzTraP2, band interpolation and Boltzmann transport, 3 runs (12 atoms): from 8 s (16 bands, 140 irreducible k-points) to 13 s (18 bands, 1,020 irreducible k-points) on 4 vCPUs (AMD EPYC), summing to 30 s.", "Together these used 62 vCPU-minutes."]}}